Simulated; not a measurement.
{"formula": "MgCd3(CO3)4", "space_group": "R-3", "property": "spin–orbit splittings at the band edges", "method": {"name": "r²SCAN with spin–orbit coupling", "program": "dft", "known_error": "In our tests on 11 semiconductors with no atom heavier than tellurium, r²SCAN's split-off energies were typically 5% under the measured ones (in Carrier and Wei, arXiv:cond-mat/0403409), while its gaps are usually too narrow, and its spin splittings have had only one test against measurement (Sakano et al., arXiv:1205.3005)."}, "notes": ["The bands, and so the gap, were made self-consistent with spin–orbit coupling, with no atom moved.", "The crystal has an inversion, which with time reversal keeps every level twofold, so no band's spins are split.", "Coordinates of k are in the reciprocal axes of the conventional cell.", "The remaining notes are on the crystal's structure and ground state.", "The gap in r²SCAN is typically 20 to 30% too narrow, by our tests."], "structure": {"cell": {"a": 4.859, "c": 31.943}, "sites": [["Mg", "3a", 0, 0, 0], ["Cd", "3b", 0, 0, 0.5], ["Cd", "6c", 0, 0, 0.2545], ["C", "6c", 0, 0, 0.1233], ["C", "6c", 0, 0, 0.3709], ["O", "18f", 0.0045, 0.2666, 0.8767], ["O", "18f", 0.0331, 0.7534, 0.6289]], "relaxed_in": "r²SCAN", "starting_structure": "a calculated one from the Materials Project"}, "values": {"r²SCAN_gap_without_the_coupling_eV": 3.75, "r²SCAN_gap_with_the_coupling_eV": 3.75, "valence_top_at": "zone-boundary point k = (0.5, 0, 0.5)", "conduction_bottom_at": "Γ", "valence_spin_splitting_meV": 0, "valence_spin_splitting_coefficient_α_eV_Å": 0, "conduction_spin_splitting_meV": 0, "conduction_spin_splitting_coefficient_α_eV_Å": 0}, "ground_state": {"method": "r²SCAN", "program": "dft", "energy_above_hull_meV_per_atom": 2, "magnetic_order": "none"}, "notes_on_the_results": {"notes": ["Without the coupling, neither edge is a threefold level that lies clear of the other bands, so no split-off energy is given."]}, "run_times": {"this_property": ["r²SCAN+SOC single point with band energies (20 atoms, 49 k-points, with a search for the band edges over many further k-points): 11 s on 16 vCPUs (AMD EPYC)."]}}